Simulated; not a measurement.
{"formula": "Be2MnBr6", "space_group": "Ibam", "property": "relaxed structure and formation energy", "method": {"name": "r²SCAN+U+rVV10 (U = 1.7 eV on Mn)", "program": "dft", "known_error": "On oxides and halides with a U in our tests, it missed measured formation enthalpies by 0.03 eV per atom and volumes by 2% on average. Its competing phases and elements may have used any of our builds. Put on one zero, their energies agreed within 0.13 meV per atom in nine of ten, but about one magnetic run in fifty ended in another state."}, "notes": ["A learned potential took the relaxation's first steps, and DFT finished it. No distortion of lower symmetry was looked for, except any that an order of spins or orbitals brings, so the crystal may be unstable against one.", "The hull is built from a list of measured and predicted phases of these elements, in the same method. Most of those were relaxed by a learned potential and then loosely by DFT, which in a few left the potential's cell as it was.", "The energies of the metals with a U, and of O₂, F₂ and Cl₂, each have a shift that is fitted to measured formation enthalpies.", "A label such as Br1 counts that element's sites, in the structure's order.", "The formation energy is relative to hcp Be, Mn's fitted energy and solid Br₂.", "Our list of phases has no other structure of this formula, so none was compared.", "In our tests on five chlorides and bromides, the gap in r²SCAN with a U was up to 1.5 eV too narrow.", "r²SCAN+U+rVV10 can choose the wrong magnetic order, or give one to a crystal that really has none."], "values": {"formation_energy_eV_per_atom": -1.126, "energy_above_hull_meV_per_atom": 52, "band_gap_eV": 4.37, "gap_is_direct": false, "least_direct_gap_eV": 4.44, "density_g_per_cm3": 3.67, "volume_Å3_per_atom": 27.75, "magnetic_order": "antiferromagnetic", "kind_of_order_is_decided_in_this_method": true, "net_moment_μB_per_formula_unit": 0.0, "dimensions_of_bonding": 3, "is_polar": false, "nearest_neighbours_Å": {"Be–Br": 2.18, "Mn–Br": 2.52}, "neighbours": {"Be": "4 Br (2 at 2.18, 1 at 2.21 and 1 at 2.22 Å) [BeBr₄ tetrahedron, angles 105 to 115°]", "Mn": "4 Br at 2.52 Å [MnBr₄ tetrahedron, angles 97 to 121°]", "Br1": "2 Be at 2.21 and 2.22 Å (110° apart)", "Br2": "1 Be at 2.18 Å and 1 Mn at 2.52 Å"}, "shortest_distances_of_other_pairs_Å": {"Be–Be": 3.63, "Be–Mn": 3.96}, "lowest_mixture_of_other_formulas": [{"formula": "BeBr2", "space_group": "Ibam", "share_of_atoms": 0.667, "formation_energy_eV_per_atom": -1.137, "structure_is_from": "the Materials Project"}, {"formula": "MnBr2", "space_group": "P-3m1", "share_of_atoms": 0.333, "formation_energy_eV_per_atom": -1.259, "structure_is_from": "the Materials Project"}], "energy_above_that_mixture_meV_per_atom": 52}, "structure": {"cell": {"a": 6.128, "b": 13.4, "c": 12.166}, "sites": [["Be", "8j", 0.1448, 0.1775, 0], ["Mn", "4a", 0, 0, 0.25], ["Br", "8j", 0.2151, 0.8304, 0], ["Br", "16k", 0.2278, 0.394, 0.3524]], "relaxed_in": "r²SCAN+U+rVV10 (U = 1.7 eV on Mn)", "before_relaxation": {"source": "a calculated one from the Alexandria database", "space_group": "Ibam", "cell": {"a": 6.252, "b": 14.086, "c": 12.342}, "sites": [["Be", "8j", 0.1377, 0.1761, 0], ["Mn", "4a", 0, 0, 0.25], ["Br", "8j", 0.2165, 0.8201, 0], ["Br", "16k", 0.2434, 0.3976, 0.3547]]}}, "notes_on_the_results": {"notes": ["Through its 4 Br, Be shares corners with 2 Be (Be–Br–Be 110°) and 2 Mn. Through its 4 Br, Mn shares corners with 4 Be.", "Occupations of the d shells' natural orbitals, out of 1 for each spin, with U = 1.7 eV on Mn: Mn, majority 1.00 × 4, 0.99 and minority 0.08 × 2, 0.06, 0.04, 0.02.", "The band gap is indirect, from a point near k = (0.52, 0, 0.02) to the zone-boundary point k = (0, 1, 0). The least direct gap lies at a point near k = (0.55, 0, 0). Here k is in the reciprocal axes of the conventional cell."]}, "run_times": {"relaxation_and_ground_state": ["The learned potential PET-OMat, first guess at the structure, which DFT may not use (18 atoms): 8 s on 4 vCPUs (Intel Xeon).", "r²SCAN+U+rVV10 single point, 4 runs (18 atoms, 24 k-points, spin-polarised): from 22 s to 27 s (light settings) on 4 vCPUs (Intel Xeon), summing to 96 s.", "r²SCAN+U+rVV10 single point, 8 runs (spin-polarised): from 5 s to 27 s (both of those: 36 atoms, 12 k-points, light settings) on 16 vCPUs, summing to 1.9 min.", "r²SCAN+U+rVV10 relaxation (18 atoms, 24 k-points, spin-polarised, 6 steps): 26 s on 16 vCPUs (Intel Xeon).", "r²SCAN+U+rVV10 single point with band energies, 3 runs (18 atoms, 81 k-points, spin-polarised): from 32 s (bands at 33 k-points) to 82 s (bands at 60 k-points) on 16 vCPUs (Intel Xeon), summing to 2.5 min.", "Together these used 86 vCPU-minutes."]}}